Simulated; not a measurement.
{"material": "amorphous Si₅₈Ca₃₇Al₅ oxynitride with 44% N", "nominal_atomic_percent": {"Al": 2.16, "Ca": 15.98, "N": 25.0, "O": 31.82, "Si": 25.05}, "how_its_cells_were_made": "The learned potential PET-MAD-S 1.6 cooled 6 melts of about 102 atoms (starting temperature 3900 to 4500 K) at 86 to 98 K/ps, with its pressure corrected to DFT's, to 45% of their starting temperature, and then to 300 K in a few ps. VASP, in r²SCAN+rVV10 without spin, then relaxed each glass's atoms and volume at 0 K. Springs kept the hot anions from pairing. So fast a quench leaves more disorder than a real glass has, and the composition may really crystallise or unmix.", "cell": "Number 6 of 6. One cell's values scatter about the glass's.", "atoms_in_the_cell": {"Al": 2, "Ca": 16, "N": 24, "O": 31, "Si": 24}, "structure": {"method": "A learned potential's quench, last relaxed in r²SCAN+rVV10 by our DFT code.", "cubic_cell_side_angstrom": 10.897, "positions_angstrom": {"Al": [[10.07, 5.31, 6.72], [3.39, 10.02, 0.42]], "Ca": [[1.76, 2.44, 4.76], [8.37, 10.71, 1.0], [9.6, 6.9, 1.22], [2.1, 4.73, 9.05], [5.17, 7.19, 1.34], [5.23, 7.43, 5.63], [9.91, 3.26, 1.43], [6.02, 9.37, 9.77], [5.71, 5.04, 9.25], [1.65, 7.32, 6.64], [4.25, 0.09, 5.45], [9.14, 9.31, 6.95], [2.06, 10.66, 7.95], [4.53, 1.66, 9.56], [10.05, 2.63, 8.33], [6.66, 2.22, 6.67]], "N": [[0.91, 7.43, 0.77], [3.17, 7.05, 2.51], [4.4, 2.59, 5.07], [8.89, 6.73, 6.5], [4.54, 9.09, 3.79], [0.09, 10.31, 3.65], [3.67, 9.62, 9.56], [3.44, 3.1, 2.24], [7.72, 2.46, 4.74], [10.48, 1.84, 5.04], [5.17, 4.96, 1.11], [10.69, 10.66, 0.86], [7.69, 8.31, 8.48], [9.31, 6.71, 3.63], [7.32, 8.46, 5.06], [2.08, 7.13, 9.0], [9.64, 4.23, 3.83], [6.7, 10.86, 3.36], [2.35, 9.73, 1.99], [10.1, 7.38, 9.63], [4.16, 0.84, 2.99], [10.82, 4.95, 8.32], [6.21, 2.63, 2.49], [7.87, 4.82, 1.81]], "O": [[2.03, 0.18, 5.48], [8.04, 8.5, 0.29], [1.41, 1.34, 2.36], [8.93, 1.2, 2.81], [3.2, 0.92, 0.39], [3.75, 8.14, 7.25], [7.85, 2.27, 8.52], [6.23, 6.26, 7.29], [2.43, 3.57, 6.8], [0.43, 9.28, 6.38], [0.42, 0.93, 9.12], [2.37, 5.16, 0.74], [8.18, 5.66, 8.95], [8.79, 10.62, 5.06], [7.16, 5.81, 4.45], [3.77, 1.3, 7.39], [6.68, 3.27, 10.7], [1.98, 8.55, 4.5], [0.4, 5.71, 5.44], [3.66, 3.56, 10.28], [8.91, 1.88, 0.01], [9.25, 3.78, 6.46], [0.79, 5.62, 2.74], [4.8, 7.21, 9.76], [9.99, 4.93, 10.88], [6.61, 0.67, 10.26], [6.4, 10.81, 6.1], [0.92, 9.4, 9.64], [9.35, 10.06, 9.5], [5.01, 3.48, 7.71], [5.08, 9.74, 1.2]], "Si": [[3.59, 8.01, 8.93], [1.86, 6.42, 1.68], [4.67, 2.48, 3.38], [7.34, 1.64, 3.36], [8.25, 5.2, 3.36], [0.88, 10.59, 2.12], [8.79, 8.49, 9.73], [10.83, 10.63, 10.11], [6.49, 3.96, 1.35], [7.67, 6.77, 7.77], [10.65, 5.65, 3.96], [8.21, 7.08, 4.96], [7.54, 1.99, 10.07], [3.01, 8.59, 3.15], [3.69, 4.19, 0.9], [5.13, 10.31, 2.78], [9.84, 0.59, 4.15], [1.09, 9.86, 5.0], [3.87, 2.85, 6.73], [7.21, 10.11, 4.88], [2.98, 1.47, 1.9], [0.89, 7.78, 10.04], [9.27, 3.02, 5.03], [9.81, 5.65, 9.45]]}}, "density": {"method": "The volume that VASP's r²SCAN+rVV10 gave after the learned potential's quench.", "known_error": "It was 4% from the measured density (root mean square) in 45 oxide glasses and dense films.", "g_per_cm3": 2.82}, "thermal_conductivity": {"method": "Calculated by the harmonic theory of Allen and Feldman, in r²SCAN+rVV10 without spin, by our plane-wave PAW DFT code. That relaxed the cell's atoms again at its volume, to 0.003 eV/Å, and found its force constants by perturbation theory, at 500 eV and Γ. They were interpolated to 4×4×4 wavevectors, with the long-ranged forces of the Born charges. A mode's diffusivity sums its couplings to the others by the heat flux, and we gave that sum's delta function a Gaussian's standard deviation of 1.4 meV, which is four spacings of the lower half of the modes. The modes have Bose–Einstein statistics, and the structure is frozen at every temperature. Anharmonicity, the long free paths of sound waves, any electrons' heat and a film's interfaces are left out.", "known_error": "It usually reads low, and it failed its check on films. For about 55 bulk oxide glasses at room temperature, it gave a median 0.8 of the measured value, and 0.65 to 1.1 for eight in ten. About a quarter of those were measured as diffusivities, which we multiplied by our own heat capacities. For 19 oxide and nitride films the median was 0.8 too, but that range was 0.5 to 1.6, and it predicted the changes between one laboratory's films no better than assuming none. In–Zn and In–Ga–Zn oxides read 0.45 to 0.75, and no oxide of Hf or Zr could be checked. Other temperatures are nearly unchecked, and the cold values can be much lower still, as Si₃N₄'s was at 100 K.", "cautions": ["Some of these results are doubtful; see the notes after them."], "at_300_k_w_per_m_k": 0.88, "along_x_y_and_z_at_300_k_w_per_m_k": [0.897, 0.824, 0.92], "by_temperature_w_per_m_k": {"100 K": 0.449, "150 K": 0.623, "200 K": 0.739, "250 K": 0.821, "300 K": 0.88, "400 K": 0.959, "500 K": 1.01, "600 K": 1.04}, "notes_on_the_results": {"cautions": ["In this cell, some interpolated modes away from Γ are imaginary, and are left out.", "In this cell, halving or doubling the Gaussian changes the value at 100 K by 12%."]}}, "dielectric_response": {"method": "Perturbation theory in r²SCAN+rVV10 by our DFT code, on a shifted 2×2×2 mesh, with the ions' part from the harmonic modes at Γ. One soft mode can dominate that part in a cell.", "known_error": "These weren't themselves checked against measurements. In 356 oxide cells both constants were a median 2% above those of a method in VASP, whose static constant erred by about 25% against measured oxides. That one was 1.6 to 1.8 times too high for five of nine films with much La or Zr, and only 0.4 to 0.6 of the four highest measured constants, those of Nb₂O₅, SrTa₂O₆, LaLuO₃ and a bismuth borate.", "electronic_dielectric_constant": 3.19, "static_dielectric_constant": 9.97, "mean_born_charges_e": {"Al": 2.49, "Ca": 2.38, "N": -2.27, "O": -1.95, "Si": 2.99}}, "run_times": ["r²SCAN+rVV10 relaxation, perturbation theory with a field and Allen–Feldman sums in our DFT code (97 atoms): 428 s on 16 vCPUs (AMD EPYC)."]}